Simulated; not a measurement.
{"guest": "Ni", "face": "Ru(0001)", "about": "Ni in place of Ru, from the face inwards. That bears on whether it gathers at the face of a growing film of Ru, or is buried in it. The face was cut from the crystal with a = 2.71, c = 4.28 Å.", "method": "Plane-wave PAW DFT in VASP 6.6.1, with its usual datasets at 450 eV. rev-vdW-DF2 made the structures, from the proposals of the learned potential PET-MAD. RPBE, BEEF-vdW and r²SCAN+rVV10 are single points on those, with all lengths scaled to each one's own lattice. The face is an ideal one, in a small cell with no other defect, and energies are electronic unless they say otherwise. The slab is Ru54, 10.6 Å thick with its lowest 18 atoms held, in a cell of 0.57 nm² by 24.2 Å. Its k-mesh is 3×3 for structures and 4×4 shifted for energies, which are extrapolated from a Gaussian smearing of 0.2 eV, and have a dipole correction. The slab's runs have no spin, and each state was tested for a magnet from one start in rev-vdW-DF2. Against rev-vdW-DF2's, lengths are +0.9% in RPBE, +0.8% in BEEF-vdW, -0.3% in r²SCAN+rVV10. The guest is counted from ferromagnetic solid Ni, and the atom that it replaces from solid Ru.", "search": "One Ru atom was replaced in each of 3 of its planes. At each site, PET-MAD relaxed 32 starts up to 1.5 Å off the site, and DFT the lowest one or two that stayed within 2.4 Å of it and left the other atoms on theirs. Any structure in which whole planes of the film had slid was set aside, even if lower, since these values are for the unfaulted film. The guest may be lower between the atoms, on top of the face, or where a neighbour has filled the site, none of which is sought here, and nor is any barrier.", "known_errors": ["Our check against measurements, mostly quoted ones, had only lone atoms in pure metals, with no halogen and only two on a lattice site. It added the interstitials' zero-point energies. For the deepest H's energy against the enthalpy of solution in the bulk, in 14 cases (H), rev-vdW-DF2 was off by a mean 0.11 eV (24% of their mean size), and by 21% in the changes between them, which met our mark. The first figure is 42% in RPBE, 52% in BEEF-vdW and 23% in r²SCAN+rVV10. For the face's state against the deepest, beside the enthalpy of segregation, in 15 cases (C, S, Si and H), rev-vdW-DF2 was off by a mean 0.29 eV (23% of their mean size), and by 56% in the changes between them, which missed our mark. The first figure is 25% in RPBE, 25% in BEEF-vdW and 30% in r²SCAN+rVV10. Those on a lattice site were off by 0.70 eV (50%) and 0.75 eV (79%), against measurements that we had marked beforehand as weak.", "In random samples, the differences between a case's states and tops moved by a mean 0.01 eV (1% of their mean size) and at most 0.10 eV, in 174 cases, with two more k-points each way in rev-vdW-DF2. Lone atoms' formation energies then moved by a mean 0.01 eV (1% of their mean size) and at most 0.14 eV, in 171 cases. The Bader charges' grid wasn't tested.", "Our DFT code, a second code with its own datasets, differed on the energies between states and tops by a mean 0.02 eV (1% of their mean size) and at most 0.14 eV, in 122 cases, and in r²SCAN+rVV10 by a mean 0.02 eV (1% of their mean size) and at most 0.15 eV, in 122 cases. It didn't repeat the formation energies.", "On lattice sites, a larger slab moved those differences in rev-vdW-DF2 by a mean 0.11 eV (13% of their mean size) and at most 0.53 eV, in 18 cases, and the formation energies by a mean 0.09 eV (5% of their mean size) and at most 0.59 eV, in 20 cases.", "Between the atoms, a larger slab moved those differences in rev-vdW-DF2 by a mean 0.08 eV (4% of their mean size) and at most 0.37 eV, in 9 cases, and the formation energies by a mean 0.05 eV (4% of their mean size) and at most 0.20 eV, in 9 cases.", "With three times the starts, on the same potential, 1 of 119 states and 1 of 15 tops were new or over 0.05 eV lower."], "sites": [{"site_under_the_outermost_atoms_Å": 0.0, "the_guest_lies": "in the site", "formation_energy_eV": {"rev-vdW-DF2": -0.03, "RPBE": -0.04, "BEEF-vdW": -0.05, "r²SCAN+rVV10": 0.08, "range": "0.13 eV, of values near zero", "signs": "differ"}, "energy_over_that_at_4.2_Å_eV": {"rev-vdW-DF2": -0.36, "RPBE": -0.33, "BEEF-vdW": -0.37, "r²SCAN+rVV10": -0.33, "range": "0.04 eV, 12% of their mean size", "signs": "agree"}, "in_rev-vdW-DF2": {"move_off_the_site_Å": 0.03, "height_over_the_clean_face's_outermost_atoms_Å": -0.03, "nearest_neighbours_Å": {"Ru": [2.56, 2.56, 2.56, 2.72, 2.72, 2.72, 2.72, 2.72, 2.72]}, "bader_charge_e": -0.03, "largest_move_of_a_film_atom_Å": 0.02, "it_and_its_neighbours_Å": "Ni 0.00 0.00 -0.03; Ru 0.00 -1.55 -2.06; Ru 1.34 0.77 -2.06; Ru -1.34 0.77 -2.06; Ru -1.35 -2.36 -0.01; Ru 2.72 0.01 -0.01; Ru 1.37 2.35 -0.01; Ru 1.35 -2.36 -0.01; Ru -1.37 2.35 -0.01; Ru -2.72 0.01 -0.01"}}, {"site_under_the_outermost_atoms_Å": 2.1, "the_guest_lies": "in the site", "formation_energy_eV": {"rev-vdW-DF2": 0.47, "RPBE": 0.44, "BEEF-vdW": 0.45, "r²SCAN+rVV10": 0.56, "range": "0.12 eV, 25% of their mean size", "signs": "agree"}, "energy_over_that_at_4.2_Å_eV": {"rev-vdW-DF2": 0.14, "RPBE": 0.15, "BEEF-vdW": 0.13, "r²SCAN+rVV10": 0.15, "range": "0.02 eV, 14% of their mean size", "signs": "agree"}, "in_rev-vdW-DF2": {"move_off_the_site_Å": 0.03, "height_over_the_clean_face's_outermost_atoms_Å": -2.08, "nearest_neighbours_Å": {"Ru": [2.58, 2.58, 2.58, 2.63, 2.63, 2.63, 2.72, 2.72, 2.72, 2.72, 2.72, 2.72]}, "bader_charge_e": 0.04, "largest_move_of_a_film_atom_Å": 0.03, "it_and_its_neighbours_Å": "Ni 0.00 0.00 -2.08; Ru 1.35 -0.78 -0.03; Ru -1.35 -0.78 -0.03; Ru 0.00 1.56 -0.03; Ru 0.00 1.55 -4.20; Ru -1.34 -0.78 -4.20; Ru 1.35 -0.78 -4.20; Ru 1.36 -2.35 -2.06; Ru -1.36 -2.35 -2.06; Ru 1.36 2.35 -2.06; Ru 2.72 0.00 -2.06; Ru -2.72 0.00 -2.06; Ru -1.36 2.35 -2.06"}}, {"site_under_the_outermost_atoms_Å": 4.2, "the_guest_lies": "in the site", "formation_energy_eV": {"rev-vdW-DF2": 0.33, "RPBE": 0.29, "BEEF-vdW": 0.32, "r²SCAN+rVV10": 0.4, "range": "0.11 eV, 33% of their mean size", "signs": "agree"}, "in_rev-vdW-DF2": {"move_off_the_site_Å": 0.03, "height_over_the_clean_face's_outermost_atoms_Å": -4.22, "nearest_neighbours_Å": {"Ru": [2.64, 2.64, 2.64, 2.64, 2.64, 2.64, 2.72, 2.72, 2.72, 2.72, 2.72, 2.72]}, "bader_charge_e": 0.0, "largest_move_of_a_film_atom_Å": 0.03, "it_and_its_neighbours_Å": "Ni 0.00 0.00 -4.22; Ru 1.34 0.77 -2.08; Ru -1.34 0.77 -2.08; Ru 0.00 -1.55 -2.08; Ru 0.00 -1.55 -6.36; Ru -1.34 0.78 -6.36; Ru 1.34 0.78 -6.36; Ru -1.36 -2.36 -4.20; Ru 1.36 -2.36 -4.20; Ru 1.36 2.36 -4.20; Ru 2.72 0.00 -4.20; Ru -1.36 2.36 -4.20; Ru -2.72 0.00 -4.20"}}], "run_times": ["rev-vdW-DF2 single points on a crystal at several volumes in VASP, 2 runs (1 to 2 atoms): 356 to 370 s each on 16 vCPUs (AMD EPYC).", "RPBE single points on a crystal at several volumes in VASP, 2 runs (1 to 2 atoms): 41 to 45 s each on 16 vCPUs (AMD EPYC).", "BEEF-vdW single points on a crystal at several volumes in VASP, 2 runs (1 to 2 atoms): 380 to 384 s each on 16 vCPUs (AMD EPYC).", "r²SCAN+rVV10 single points on a crystal at several volumes in VASP, 2 runs (1 to 2 atoms): 106 to 132 s each on 16 vCPUs (AMD EPYC).", "a search with the learned potential PET-MAD, 4 runs (54 atoms): 29 to 44 s each on 16 vCPUs (AMD EPYC, Intel Xeon).", "rev-vdW-DF2 relaxation of a slab in VASP, with the learned potential PET-MAD choosing the steps, 5 runs (54 atoms): 1,030 to 1,924 s each on 16 vCPUs (AMD EPYC, Intel Xeon).", "rev-vdW-DF2 single point on a slab in VASP, with Bader's charges by critic2, 4 runs (54 atoms): 633 to 1,021 s each on 16 vCPUs (AMD EPYC).", "RPBE, BEEF-vdW and r²SCAN+rVV10 single points on a slab in VASP, 4 runs (54 atoms): 3,306 to 4,751 s each on 16 vCPUs (AMD EPYC, Intel Xeon).", "rev-vdW-DF2 test for spin in VASP, 4 runs (54 atoms): 1,698 to 2,623 s each on 16 vCPUs (AMD EPYC, Intel Xeon)."]}